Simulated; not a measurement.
{"formula": "Ca2Ni3RhP4", "space_group": "P-4m2", "property": "relaxed structure and formation energy", "method": {"name": "r²SCAN", "program": "dft", "known_error": "On magnetic metals in our tests, it missed measured formation enthalpies by 0.08 eV per atom and volumes by 2% on average. Its competing phases and elements may have used any of our builds. Put on one zero, their energies agreed within 0.13 meV per atom in nine of ten, but about one magnetic run in fifty ended in another state."}, "notes": ["A learned potential took the relaxation's first steps, and DFT finished it. No distortion of lower symmetry was looked for, except any that an order of spins or orbitals brings, so the crystal may be unstable against one.", "The hull is built from a list of measured and predicted phases of these elements, in the same method. Most of those were relaxed by a learned potential and then loosely by DFT, which in a few left the potential's cell as it was.", "In our tests the cohesive energies of 22 transition metals missed by 0.4 eV per atom on average, and a compound carries its elements' errors in proportion.", "The states at the Fermi level are averaged over about 0.1 eV.", "A label such as Ni1 counts that element's sites, in the structure's order.", "Our list of phases has no other structure of this formula, so none was compared.", "r²SCAN can give a metal moments that are too large, or that the real one lacks, and can choose the wrong order."], "caution": "Some of these results are doubtful; see the notes after them.", "values": {"formation_energy_eV_per_atom": -0.909, "energy_above_hull_meV_per_atom": 61, "cohesive_energy_eV_per_atom": 4.62, "band_gap_eV": 0.0, "states_at_fermi_level_per_eV_per_atom": 0.56, "unenhanced_sommerfeld_coefficient_mJ_per_K2_per_mol_of_atoms": 1.32, "density_g_per_cm3": 5.45, "volume_Å3_per_atom": 14.7, "magnetic_order": "antiferromagnetic", "kind_of_order_is_decided_in_this_method": false, "net_moment_μB_per_formula_unit": 0.0, "dimensions_of_bonding": 3, "is_polar": false, "nearest_neighbours_Å": {"Ni–P": 2.26, "Rh–P": 2.38, "Ca–P": 3.0}, "neighbours": {"Ca": "8 P (4 at 3.00 and 4 at 3.02 Å)", "Ni1": "4 P at 2.38 Å and 4 Rh at 2.81 Å [NiP₄ tetrahedron]", "Ni2": "5 P (4 at 2.26 and 1 at 2.27 Å) [distorted NiP₅ square pyramid]", "Rh": "4 P at 2.38 Å and 4 Ni at 2.81 Å [RhP₄ tetrahedron]", "P1 and P2": "4 Ni at 2.26 Å and 4 Ca at 3.00 Å", "P3": "3 Ni (1 at 2.27 and 2 at 2.38 Å), 2 Rh at 2.38 Å and 4 Ca at 3.02 Å"}, "shortest_distances_of_other_pairs_Å": {"Ca–Ni": 3.04, "Ca–Rh": 3.13, "Ni–Ni": 3.54, "Ca–Ca": 3.97, "Rh–Rh": 3.97}, "lowest_mixture_of_other_formulas": [{"formula": "CaNi2P2", "space_group": "I4/mmm", "share_of_atoms": 0.75, "formation_energy_eV_per_atom": -0.927, "structure_is_from": "the Materials Project"}, {"formula": "CaRh2P2", "space_group": "P3_221", "share_of_atoms": 0.25, "formation_energy_eV_per_atom": -1.1, "structure_is_by_analogy": true}], "energy_above_that_mixture_meV_per_atom": 61}, "structure": {"cell": {"a": 3.968, "c": 9.339}, "sites": [["Ca", "2g", 0, 0.5, 0.2592], ["Ni", "1a", 0, 0, 0], ["Ni", "2g", 0, 0.5, 0.6157], ["Rh", "1b", 0.5, 0.5, 0], ["P", "1c", 0.5, 0.5, 0.5], ["P", "1d", 0, 0, 0.5], ["P", "2g", 0, 0.5, 0.8593]], "relaxed_in": "r²SCAN", "before_relaxation": {"source": "a calculated one from the Alexandria database", "space_group": "P-4m2", "cell": {"a": 4.018, "c": 9.314}, "sites": [["Ca", "2g", 0, 0.5, 0.2591], ["Ni", "1a", 0, 0, 0], ["Ni", "2g", 0, 0.5, 0.6172], ["Rh", "1b", 0.5, 0.5, 0], ["P", "1c", 0.5, 0.5, 0.5], ["P", "1d", 0, 0, 0.5], ["P", "2g", 0, 0.5, 0.8614]]}}, "notes_on_the_results": {"notes": ["Through its 8 P, Ca shares faces with 4 Ca and 5 Ni, edges with 4 Ca, 2 Ni and 2 Rh, and corners with 4 Ca, 8 Ni and 4 Rh. Through its 4 P, Ni1 shares edges with 4 Ca and 4 Rh, and corners with 8 Ca and 8 Ni (Ni–P–Ni 113 to 124°). Through its 5 P, Ni2 shares faces with 5 Ca, edges with 4 Ni, and corners with 4 Ca, 6 Ni (Ni–P–Ni 123 to 124°) and 2 Rh. Through its 4 P, Rh shares edges with 4 Ca and 4 Ni, and corners with 8 Ca, 4 Ni and 4 Rh (Rh–P–Rh 113°).", "The formation energy is relative to fcc Ca, ferromagnetic fcc Ni, fcc Rh and black P (measured enthalpies usually start from red P or else from white P, which lies higher).", "The magnetic order is undecided, since the lowest states are too close to rank with confidence."]}, "run_times": {"relaxation_and_ground_state": ["The learned potential PET-OMat, first guess at the structure, which DFT may not use (10 atoms): 9 s on 4 vCPUs (AMD EPYC).", "r²SCAN single point, 10 runs (10 atoms): from 12 s (256 k-points, light settings) to 52 s (588 k-points, spin-polarised) on 4 vCPUs (AMD EPYC), summing to 4.5 min.", "r²SCAN single point, 10 runs (spin-polarised): from 11 s (20 atoms, 128 k-points, light settings) to 89 s (40 atoms, 200 k-points) on 16 vCPUs (AMD EPYC), summing to 5.2 min.", "r²SCAN relaxation (10 atoms, 256 k-points, 5 steps): 22 s on 4 vCPUs (AMD EPYC).", "r²SCAN relaxation, 3 runs (spin-polarised): from 19 s (10 atoms, 256 k-points, 5 steps) to 1.7 min (40 atoms, 81 k-points, 5 steps) on 16 vCPUs (AMD EPYC), summing to 2.4 min.", "r²SCAN single point (20 atoms, 128 k-points, spin-polarised, light settings): 66 s on 16 vCPUs (AMD EPYC).", "r²SCAN single point with band energies (20 atoms, 400 k-points, bands at 111 k-points, spin-polarised): 71 s on 16 vCPUs (AMD EPYC).", "Together these used 3.0 vCPU-hours."]}}